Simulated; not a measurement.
{"material": "Hf0.5Zr0.5O2 with La on 12.5% of the cation sites and Ta on 12.5% of the cation sites, stress-free", "wanted": "its permittivity, stiffness and piezoelectric constants", "series": ["Hf0.5Zr0.5O2 with 4 X on cation sites and 4 Ta on cation sites, in a cell of 32 formula units, stress-free: the element X changes", "Hf0.5Zr0.5O2 with n La on cation sites and n Ta on cation sites, in a cell of 32 formula units, stress-free: the number n changes", "Fluorite oxides with 4 La on cation sites and 4 Ta on cation sites, in a cell of 32 formula units, stress-free: the host changes"], "method": "Plane-wave PAW DFT in our DFT code, at 0 K, in a neutral periodic cell of 32 formula units, Hf12Zr12La4Ta4O64, with a smooth cutoff centred at 570 eV (510 in HSE06). Structures were searched with the learned potential PET-MAD, and relaxed on the forces of r²SCAN+rVV10. The cations are in one fixed quasi-random arrangement. The search for the tetragonal phase leans against forms in which Hf and Zr lose their eighth bond, so such a form can lie lower. The cell's edges are relaxed and its angles held, but for the monoclinic one. Values in r²SCAN, PBEsol, LDA and HSE06 are each relaxed again in that functional, on its own lattice. Gaps are between the last filled and the first empty level on four k-points that include Γ, after a search for lower electronic states. Optical permittivities and Born charges are by perturbation theory, on k-points that our DFT code refines. The ions' harmonic response, the stiffness and the Berry phases are by finite differences on the k-point (¼, ¼, ¼), and in HSE06 on those four points.", "definitions": "Permittivities are relative and at fixed strain, stiffnesses are at fixed field, and piezoelectric constants are the proper ones. All are those of one domain, with no part from moving walls, hopping defects or a change of phase. Axes 1, 2 and 3 are x, y and z, which lie along or near each cell's a, b and c. In the polar phase a is the long axis, and c points along the polarisation as counted from the fluorite structure. The tetragonal phase has a cell like the fluorite's, and its fourfold axis is that of its largest shift, which is usually a. d33f is along c, with the plane across it clamped. A mean is a third of the trace. The effective polar frequency is that at which one vibration with all the Born charges' strength would give the ions' part of the permittivity. The shifts are means along axis 3, for a field or a strain along it, and linearity is tested only there. Coordinations are Hoppe's effective ones.", "known_errors": ["Mean errors of r²SCAN+rVV10 against measurements at room temperature, with marks that were set beforehand: monoclinic and polar fluorites' static permittivity, 17% on 4 values (mark 25%); bulk yttria-stabilised zirconia's static permittivity, 21% on 4 values (mark 20%) and 44% on 1 change with doping, which misses; doped tetragonal and cubic films' static permittivity, 41% on 6 values (mark 25%), which misses; yttria-stabilised zirconia's optical permittivity, 9% on 1 value (mark 10%).", "For HfO2 and its alloys alone, the sizes were off by these amounts: static permittivity −31 to +145% (8 values).", "For ZrO2 and its alloys alone, the sizes were off by these amounts: static permittivity −11 to +27% (6 values); optical permittivity +9% (1 value).", "Laboratories differ by up to about half on these permittivities. Stiffnesses, piezoelectric constants, strained films and uncompensated vacancies weren't checked against measurements.", "Against denser k-meshes, in one or two doped cells, the semilocal permittivities, stiffnesses and e33 moved by 0.2% at most, and the shears' e by under 2%, but the one k-point splits tetragonal HfO2's two equal principal values by up to 6%.", "In 16 polar cells VASP, along our DFT code's patterns of shifts, differed on average by 2.9% in the ions' part of ε33, 3.7% in e33 and 0.6% in C33.", "In 3 doped hafnias, the standard deviation between two or three quasi-random arrangements was 0 to 2% in the monoclinic phase's mean static permittivity, 1 to 5% in the polar one's, 18 to 39% in the tetragonal one's and 7 to 43% in e33.", "In 5 doped zirconias, the standard deviation between two or three quasi-random arrangements was 0 to 1% in the monoclinic phase's mean static permittivity, 1 to 10% in the polar one's, 2 to 7% in the tetragonal one's and 3 to 32% in e33."], "doubts": ["Some of these results are doubtful; see the notes after them."], "phases": {"polar orthorhombic (Pca2₁)": {"mean_static_permittivity": {"r²SCAN+rVV10": 38.3, "PBEsol": 42.1, "LDA": 30.5}, "static_permittivity_11_22_33": {"r²SCAN+rVV10": [23.1, 36.5, 55.4], "PBEsol": [25.2, 40.3, 60.9], "LDA": [23.0, 30.2, 38.4]}, "mean_optical_permittivity": {"r²SCAN+rVV10": 4.86, "PBEsol": 5.3, "LDA": 5.4}, "e33_C_per_m2": {"r²SCAN+rVV10": -2.81, "PBEsol": -3.13, "LDA": -2.12}, "e31_C_per_m2": {"r²SCAN+rVV10": -2.83, "PBEsol": -2.59, "LDA": -2.53}, "e32_C_per_m2": {"r²SCAN+rVV10": -2.39, "PBEsol": -2.64, "LDA": -1.61}, "e15_C_per_m2": {"r²SCAN+rVV10": -0.42, "PBEsol": -0.32, "LDA": -0.12}, "e24_C_per_m2": {"r²SCAN+rVV10": 1.12, "PBEsol": 1.3, "LDA": 1.09}, "d33_pm_per_V": {"r²SCAN+rVV10": -8.1, "PBEsol": -8.4, "LDA": -4.2}, "d31_pm_per_V": {"r²SCAN+rVV10": -15.1, "PBEsol": -11.7, "LDA": -8.7}, "d32_pm_per_V": {"r²SCAN+rVV10": -1.6, "PBEsol": -2.6, "LDA": -0.8}, "d15_pm_per_V": {"r²SCAN+rVV10": -19.7, "PBEsol": -13.4, "LDA": -1.1}, "d24_pm_per_V": {"r²SCAN+rVV10": 17.6, "PBEsol": 24.3, "LDA": 18.6}, "d33f_pm_per_V": {"r²SCAN+rVV10": -11.05, "PBEsol": -11.63, "LDA": -6.48}, "C11_C22_C33_GPa": {"r²SCAN+rVV10": [183, 342, 335], "PBEsol": [184, 328, 318], "LDA": [281, 372, 350]}, "C23_C13_C12_GPa": {"r²SCAN+rVV10": [126, 63, 82], "PBEsol": [118, 65, 83], "LDA": [133, 90, 122]}, "C44_C55_C66_GPa": {"r²SCAN+rVV10": [65, 26, 69], "PBEsol": [58, 27, 66], "LDA": [67, 58, 101]}, "Hill_bulk_and_shear_moduli_GPa": {"r²SCAN+rVV10": [144, 62], "PBEsol": [142, 60], "LDA": [182, 84]}, "gap_eV": {"r²SCAN+rVV10": 4.15, "PBEsol": 3.67, "LDA": 3.44}, "lattice_constants_A": {"r²SCAN+rVV10": [5.363, 5.106, 5.16], "PBEsol": [5.348, 5.1, 5.151], "LDA": [5.236, 5.062, 5.094]}, "no_value": {"r²SCAN": "It distorted past our own limits for counting it as that phase, or changed its variant. It ended 0.36 Å rms from the pure polar phase, with 2 atoms over 0.7 Å from its sites, and 47% of the way to the Pbcn phase.", "HSE06": "It relaxed to a structure nearer to the Pbcn phase. It ended 0.36 Å rms from the pure Pbcn phase, with 4 atoms over 0.7 Å from its sites, and 47% of the way to the polar phase."}, "what_explains_them_in_r²SCAN+rVV10": {"volume_per_cation_site_A3": 35.33, "density_g_per_cm3": 8.138, "by_element": {"La": {"coordination": 7.1, "bond_A": 2.394, "bader_charge_e": 2.15, "mean_born_charge_e": 4.29, "shift_against_O_pm_per_MV_per_cm": 1.84, "shift_against_O_pm_per_percent_of_strain": -1.33}, "Hf": {"coordination": 6.3, "bond_A": 2.127, "bader_charge_e": 2.73, "mean_born_charge_e": 5.28, "shift_against_O_pm_per_MV_per_cm": 2.52, "shift_against_O_pm_per_percent_of_strain": -1.74}, "Zr": {"coordination": 6.3, "bond_A": 2.14, "bader_charge_e": 2.69, "mean_born_charge_e": 5.39, "shift_against_O_pm_per_MV_per_cm": 3.03, "shift_against_O_pm_per_percent_of_strain": -2.05}, "Ta": {"coordination": 5.5, "bond_A": 1.979, "bader_charge_e": 3.01, "mean_born_charge_e": 6.17, "shift_against_O_pm_per_MV_per_cm": 2.11, "shift_against_O_pm_per_percent_of_strain": -1.72}, "O": {"coordination": 3.0, "bond_A": 2.119, "bader_charge_e": -1.34, "mean_born_charge_e": -2.66}}, "largest_shear_stress_that_the_held_shape_leaves_GPa": 1.1, "anions'_mean_polar_shift_A": 0.172, "effective_polar_frequency_per_cm": 223, "ions'_part_of_the_permittivity_33": {"linear": 50.4, "between fields of ±1 MV/cm": 54.4}, "with_the_ions_clamped": {"e33_C_per_m2": 0.45, "C33_GPa": 431}, "ions'_part_of_e33_C_per_m2": {"linear": -3.27, "between strains of ±0.5%": -3.26}}}, "tetragonal (P4₂/nmc)": {"mean_static_permittivity": {"r²SCAN+rVV10": 32.7, "r²SCAN": 30.1, "PBEsol": 34.6, "LDA": 37.0, "HSE06": 28.6}, "static_permittivity's_principal_values": {"r²SCAN+rVV10": [26.4, 34.5, 37.1], "r²SCAN": [20.6, 32.2, 37.5], "PBEsol": [30.6, 35.0, 38.4], "LDA": [28.4, 35.0, 47.7], "HSE06": [20.2, 30.7, 34.9]}, "mean_optical_permittivity": {"r²SCAN+rVV10": 4.93, "r²SCAN": 4.85, "PBEsol": 5.38, "LDA": 5.41, "HSE06": 4.53}, "Hill_bulk_and_shear_moduli_GPa": {"r²SCAN+rVV10": [189, 67]}, "gap_eV": {"r²SCAN+rVV10": 4.13, "r²SCAN": 4.19, "PBEsol": 3.6, "LDA": 3.54, "HSE06": 5.35}, "lattice_constants_A": {"r²SCAN+rVV10": [5.159, 5.228, 5.148], "r²SCAN": [5.171, 5.305, 5.154], "PBEsol": [5.164, 5.19, 5.15], "LDA": [5.11, 5.145, 5.1], "HSE06": [5.163, 5.295, 5.145]}, "share_of_Hf_and_Zr_with_eight_bonds_of_those_that_vacancies_allow": {"r²SCAN+rVV10": 0.5, "r²SCAN": 0.33, "PBEsol": 0.5, "LDA": 0.58, "HSE06": 0.33}, "what_explains_them_in_r²SCAN+rVV10": {"volume_per_cation_site_A3": 34.72, "density_g_per_cm3": 8.281, "by_element": {"La": {"coordination": 7.8, "bond_A": 2.429, "bader_charge_e": 2.16, "mean_born_charge_e": 4.29, "shift_against_O_pm_per_MV_per_cm": 1.2}, "Hf": {"coordination": 6.8, "bond_A": 2.147, "bader_charge_e": 2.74, "mean_born_charge_e": 5.32, "shift_against_O_pm_per_MV_per_cm": 1.24}, "Zr": {"coordination": 6.5, "bond_A": 2.147, "bader_charge_e": 2.69, "mean_born_charge_e": 5.41, "shift_against_O_pm_per_MV_per_cm": 1.37}, "Ta": {"coordination": 5.3, "bond_A": 1.968, "bader_charge_e": 3.0, "mean_born_charge_e": 6.09, "shift_against_O_pm_per_MV_per_cm": 1.12}, "O": {"coordination": 3.1, "bond_A": 2.133, "bader_charge_e": -1.34, "mean_born_charge_e": -2.66}}, "largest_shear_stress_that_the_held_shape_leaves_GPa": 1.0, "anions'_mean_tetragonal_shift_along_a_b_c_A": [0.11, 0.24, 0.1], "effective_polar_frequency_per_cm": 245, "ions'_part_of_the_permittivity_33": {"linear": 30.8, "between fields of ±1 MV/cm": 30.9}}}, "monoclinic (P2₁/c)": {"mean_static_permittivity": {"r²SCAN+rVV10": 21.4, "r²SCAN": 22.1, "PBEsol": 22.2, "LDA": 20.9, "HSE06": 23.2}, "static_permittivity's_principal_values": {"r²SCAN+rVV10": [16.9, 22.6, 24.6], "r²SCAN": [17.4, 23.3, 25.6], "PBEsol": [17.6, 23.2, 25.7], "LDA": [16.7, 21.9, 24.2], "HSE06": [17.5, 22.5, 29.6]}, "mean_optical_permittivity": {"r²SCAN+rVV10": 4.86, "r²SCAN": 4.79, "PBEsol": 5.24, "LDA": 5.28, "HSE06": 4.43}, "Hill_bulk_and_shear_moduli_GPa": {"r²SCAN+rVV10": [137, 84]}, "gap_eV": {"r²SCAN+rVV10": 3.73, "r²SCAN": 3.76, "PBEsol": 3.24, "LDA": 3.19, "HSE06": 5.04}, "lattice_constants_A": {"r²SCAN+rVV10": [5.276, 5.154, 5.282], "r²SCAN": [5.348, 5.186, 5.276], "PBEsol": [5.311, 5.163, 5.263], "LDA": [5.233, 5.113, 5.232], "HSE06": [5.399, 5.199, 5.229]}, "what_explains_them_in_r²SCAN+rVV10": {"angles_deg": [90.0, 90.0, 98.4], "volume_per_cation_site_A3": 35.52, "density_g_per_cm3": 8.093, "by_element": {"La": {"coordination": 6.6, "bond_A": 2.354, "bader_charge_e": 2.13, "mean_born_charge_e": 4.3, "shift_against_O_pm_per_MV_per_cm": 0.61}, "Hf": {"coordination": 6.7, "bond_A": 2.137, "bader_charge_e": 2.72, "mean_born_charge_e": 5.24, "shift_against_O_pm_per_MV_per_cm": 0.63}, "Zr": {"coordination": 6.6, "bond_A": 2.147, "bader_charge_e": 2.68, "mean_born_charge_e": 5.3, "shift_against_O_pm_per_MV_per_cm": 0.65}, "Ta": {"coordination": 6.4, "bond_A": 2.044, "bader_charge_e": 3.02, "mean_born_charge_e": 6.29, "shift_against_O_pm_per_MV_per_cm": 0.62}, "O": {"coordination": 3.2, "bond_A": 2.137, "bader_charge_e": -1.33, "mean_born_charge_e": -2.64}}, "largest_shear_stress_that_the_held_shape_leaves_GPa": 1.0, "effective_polar_frequency_per_cm": 317, "ions'_part_of_the_permittivity_33": {"linear": 17.6, "between fields of ±1 MV/cm": 17.6}}}}, "changes": {"from": "Hf0.5Zr0.5O2, stress-free", "the polar phase's mean static permittivity": {"r²SCAN+rVV10": 15.4, "PBEsol": 17.9, "LDA": 7.8, "methods_agree_on_the_sign": "yes"}, "the polar phase's e33, in C/m²": {"r²SCAN+rVV10": -1.29, "PBEsol": -1.69, "LDA": -0.51, "methods_agree_on_the_sign": "yes"}, "the polar phase's d33 with its plane clamped, in pm/V": {"r²SCAN+rVV10": -7.17, "PBEsol": -7.81, "LDA": -2.32, "methods_agree_on_the_sign": "yes"}, "the tetragonal phase's mean static permittivity": {"r²SCAN+rVV10": -27.5, "r²SCAN": -47.2, "PBEsol": -28.8, "LDA": -9.2, "HSE06": -34.3, "methods_agree_on_the_sign": "yes"}, "the monoclinic phase's mean static permittivity": {"r²SCAN+rVV10": 2.9, "r²SCAN": 3.3, "PBEsol": 2.8, "LDA": 2.4, "HSE06": 5.1, "methods_agree_on_the_sign": "yes"}}, "r²SCAN+rVV10_structure_of_the_polar_phase": {"cell_A": [[10.725, 0.0, 0.0], [0.0, 10.212, 0.0], [0.0, 0.0, 10.321]], "fractional_positions": {"La": "0.0005 0.9956 0.9976; 0.5060 0.7588 0.7415; 0.4977 0.4986 0.4860; 0.2481 0.2465 0.0139", "Hf": "0.9870 0.0019 0.5053; 0.0136 0.7544 0.2481; 0.9657 0.5061 0.4998; 0.0067 0.2589 0.7601; 0.7335 0.7696 0.4964; 0.7378 0.2506 0.4996; 0.5220 0.7603 0.2453; 0.4953 0.4850 0.0039; 0.4999 0.2494 0.7478; 0.2398 0.0045 0.2582; 0.2402 0.7431 0.9986; 0.2323 0.7718 0.4991", "Zr": "0.0065 0.7474 0.7436; 0.9853 0.4938 0.0050; 0.0142 0.2628 0.2728; 0.7628 0.9894 0.7523; 0.7678 0.9873 0.2513; 0.7396 0.7573 0.0021; 0.7614 0.4898 0.2369; 0.7372 0.2361 0.9800; 0.4793 0.9751 0.0012; 0.4853 0.0035 0.4952; 0.2555 0.9967 0.7490; 0.2302 0.2694 0.5229", "Ta": "0.7638 0.4884 0.7525; 0.5339 0.2389 0.2354; 0.2830 0.5006 0.7514; 0.2687 0.5073 0.2491", "O": "0.8604 0.8473 0.8663; 0.8884 0.8660 0.6240; 0.8627 0.8638 0.3768; 0.8808 0.8441 0.1326; 0.9284 0.5833 0.8190; 0.8104 0.6059 0.5910; 0.9266 0.5980 0.3275; 0.8237 0.5920 0.0727; 0.8423 0.3719 0.8782; 0.8945 0.3707 0.6352; 0.8440 0.3719 0.3830; 0.9031 0.3623 0.1365; 0.8902 0.1230 0.8415; 0.8247 0.1031 0.5854; 0.9198 0.1050 0.3474; 0.8181 0.1012 0.0945; 0.6241 0.8947 0.8822; 0.6413 0.9166 0.6144; 0.6103 0.8977 0.3699; 0.6383 0.8855 0.1267; 0.6872 0.6332 0.8324; 0.5692 0.6930 0.5437; 0.6813 0.6523 0.3247; 0.5826 0.6395 0.0826; 0.6018 0.3879 0.8617; 0.6595 0.3921 0.6255; 0.6091 0.3737 0.3431; 0.6529 0.3745 0.1062; 0.6563 0.1475 0.8214; 0.5679 0.1697 0.5707; 0.6777 0.1474 0.3300; 0.5748 0.1431 0.0809; 0.3486 0.8701 0.8752; 0.3720 0.8812 0.6055; 0.3554 0.8748 0.3626; 0.4015 0.8172 0.1014; 0.4181 0.5930 0.8530; 0.3185 0.6214 0.6095; 0.4201 0.6078 0.3017; 0.3157 0.5685 0.0745; 0.3631 0.3662 0.8676; 0.3867 0.3706 0.6314; 0.3188 0.3888 0.3827; 0.4148 0.3592 0.1485; 0.4117 0.1062 0.8523; 0.3329 0.1210 0.6088; 0.4301 0.1304 0.3390; 0.3436 0.0660 0.1104; 0.1174 0.8501 0.8664; 0.1334 0.8951 0.6204; 0.1028 0.8839 0.3772; 0.1556 0.8679 0.1349; 0.1721 0.6130 0.8414; 0.0702 0.6565 0.5714; 0.1795 0.6447 0.3330; 0.0738 0.6505 0.0834; 0.0815 0.3571 0.9103; 0.1525 0.3884 0.6729; 0.0816 0.3733 0.4242; 0.1430 0.3979 0.1696; 0.1444 0.1199 0.8471; 0.0709 0.1531 0.6046; 0.1733 0.1413 0.3796; 0.1008 0.1306 0.1497"}}, "notes_on_the_results": {"doubts": ["In r²SCAN+rVV10 and PBEsol the polar cell lies 36 to 37% of the way from the pure phase to the tetragonal phase, so its piezoelectric constants can be far from an undistorted one's.", "The polar phase's softest strain has a modulus of 24 GPa in r²SCAN+rVV10, 25 GPa in PBEsol and 46 GPa in LDA, so the constants d that involve it are uncertain.", "In every method the tetragonal cell has distorted with the cell's own period, and only 33 to 58% of the Hf and Zr that could have eight bonds keep them. That can halve its permittivity.", "The tetragonal phase's atoms moved further after its cell was relaxed, which leaves a stress of 0.7 GPa in r²SCAN+rVV10 and 0.7 GPa in LDA."]}, "run_times": ["one phase's search with PET-MAD, and its r²SCAN+rVV10 relaxations in our DFT code, 6 runs (96 atoms): 365 to 1,206 s each on 8 vCPUs (AMD EPYC).", "r²SCAN+rVV10 relaxations and responses to fields and strains, for 3 phases, in our DFT code (96 atoms): 4,619 s on 16 vCPUs (AMD EPYC).", "the phases relaxed again in r²SCAN, in our DFT code, with steps from PET-MAD (96 atoms): 413 s on 8 vCPUs (AMD EPYC).", "r²SCAN relaxations and responses to fields and strains, for 2 phases, in our DFT code (96 atoms): 1,062 s on 16 vCPUs (AMD EPYC).", "the phases relaxed again in PBEsol, in our DFT code, with steps from PET-MAD (96 atoms): 239 s on 8 vCPUs (AMD EPYC).", "PBEsol relaxations and responses to fields and strains, for 3 phases, in our DFT code (96 atoms): 1,729 s on 16 vCPUs (AMD EPYC).", "the phases relaxed again in LDA, in our DFT code, with steps from PET-MAD (96 atoms): 305 s on 8 vCPUs (AMD EPYC).", "LDA relaxations and responses to fields and strains, for 3 phases, in our DFT code (96 atoms): 1,266 s on 16 vCPUs (AMD EPYC).", "HSE06 relaxations and responses to fields and strains, for 3 phases, in our DFT code (96 atoms): 537 s on one H200."]}